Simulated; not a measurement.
{"formula": "BiVO4", "space_group": "I4_1/amd", "property": "quasiparticle band gap", "method": {"name": "G₀W₀ from r²SCAN with the DFT code's correction for the incomplete basis, without phonons or spin–orbit coupling, but for the values that name the coupling", "program": "The DFT code, with the basis correction from", "known_error": "In our tests on 28 compounds of Ti, V or Cr, G₀W₀ from r²SCAN with the basis correction and the self-energy's diagonal alone missed 9 measured band gaps by 0.3 eV on average (by 6% in the median) and by 0.9 at worst, and was too wide in 7 and too narrow in 2. It lay from 0.27 eV below to 2.61 eV above the 19 measured optical gaps, which excitons can lower, and differed from them by 32% in the median. Spin–orbit coupling was included in 24 of those tests."}, "notes": ["For the gap with spin–orbit coupling, each band edge is moved as the coupling moves it in r²SCAN.", "Excitons absorb light below this gap: by some tens of meV in a covalent semiconductor, by up to several tenths of an eV in an oxide, and by 1 to 4 eV where molecular ions or separate groups, such as NO₂⁻ or VO₄³⁻, hold them.", "Coordinates of k are in the reciprocal axes of the conventional cell."], "structure": {"origin_choice": 2, "cell": {"a": 7.303, "c": 6.441}, "sites": [["Bi", "4a", 0, 0.75, 0.125], ["V", "4b", 0, 0.25, 0.375], ["O", "16h", 0, 0.0689, 0.2059]], "relaxed_in": "r²SCAN", "starting_structure": "a measured one from the Crystallography Open Database"}, "values": {"band_gap_eV": 3.97, "gap_type": "direct", "valence_top_at": "near k = (0.02, 0, 0.66)", "conduction_bottom_at": "near k = (0.02, 0, 0.66)", "least_direct_gap_eV": 3.97, "numerical_error_eV": 0.25, "quasiparticle_weight_at_valence_top": 0.77, "quasiparticle_weight_at_conduction_bottom": 0.74, "gap_between_the_same_states_in_r²SCAN_eV": 2.86, "gap_between_the_same_states_with_bare_exchange_eV": 12.5, "band_gap_with_spin_orbit_eV": 3.76, "least_direct_gap_with_spin_orbit_eV": 3.76}, "ground_state": {"method": "r²SCAN", "program": "dft", "energy_above_hull_meV_per_atom": 0, "band_gap_eV": 2.86, "band_gap_with_spin_orbit_eV": 2.66, "magnetic_order": "none"}, "notes_on_the_results": {"notes": ["On 64 k-points, with the screening and the empty bands cut off at 100 eV, G₀W₀'s gap is an unconverged 4.13 eV between the final edge states. Extrapolating the mesh, from 32 and 64 points, changes that by 0.00 eV. The DFT code's own correction for the incomplete basis, taken from two further runs on that finer mesh, one without it and one with it and with the program's own choice of bands and screening cutoff, changes it by −0.16 eV. An edge lies between the mesh's points, where the correction is interpolated. The numerical error is about ±0.25 eV, mostly from the basis. The basis's share of that error isn't measured for this crystal, but is taken as 40% of the correction, and at least 0.25 eV.", "The compact d levels of V converge very slowly with the basis in GW, so where they form a band edge, the gap rests on the DFT code's correction for that basis, and may be off by a few tenths of an eV. Its accuracy isn't established for V, where the error may be larger.", "As is usual, this G₀W₀ takes only the self-energy's diagonal, and linearises the quasiparticle equation. The weights Z are from the runs without the basis correction.", "The DFT code gives the quasiparticle levels and their correction for the basis, and our own scripts extrapolate them in k-points and interpolate them onto a denser mesh of k-points."]}, "run_times": {"this_property": ["G₀W₀@r²SCAN quasiparticle energies with their ground state (12 atoms, 32 k-points, 442 bands, 100 eV screening cutoff): 48 s on 4 vCPUs (Intel Xeon).", "G₀W₀@r²SCAN quasiparticle energies with their ground state (12 atoms, 4×4×4 k-mesh, 442 bands, 100 eV screening cutoff): 14 s on 16 vCPUs (AMD EPYC).", "r²SCAN single point with band energies, 2 runs (12 atoms, 4×4×4 k-mesh): 5 s (bands at 10 k-points) and 6 s (bands at 3 k-points) on 4 vCPUs (Intel Xeon 6975P-C).", "G₀W₀@r²SCAN quasiparticle energies without the basis correction, with their ground state (12 atoms, 4×4×4 k-mesh, 442 bands, 100 eV screening cutoff): 71 s on 4 vCPUs (Intel Xeon).", "G₀W₀@r²SCAN quasiparticle energies with the basis correction, with their ground state (12 atoms, 4×4×4 k-mesh, 303 bands, 100 eV screening cutoff): 62 s on 4 vCPUs (Intel Xeon).", "r²SCAN+SOC single point with band energies (12 atoms, 4×4×4 k-mesh, with a search for the band edges over many further k-points): 7 s on 16 vCPUs (AMD EPYC).", "Together these used 18 vCPU-minutes."]}}